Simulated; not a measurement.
{"formula": "Sr2Pt4Sn3As", "space_group": "P-4m2", "property": "electric field gradients and quadrupole couplings", "method": {"name": "r²SCAN", "program": "dft", "known_error": "In our tests on 74 crystals, 83 quadrupole couplings of various elements lay typically 10% from the measured ones, and within 25% four times in five, though small ones can be far off."}, "notes": ["The gradients are for atoms at rest. Vzz is the tensor's principal value of largest size. A coupling is the size of eQVzz/h, for the isotope's tabulated quadrupole moment Q (Stone, IAEA, INDC(NDS)-0833, 2021). A site's number counts its element's sites in the structure's order.", "Spin–orbit coupling is left out, which can move the gradients at and beside Pt and Sn. In our tests it moved some heavy elements' by next to nothing, and Bi's in Bi₂Se₃ by over half."], "caution": "Some of these results are doubtful; see the notes after them.", "values": {"sites": {"Sr": {"Vzz_1e21_V_per_m2": -0.91, "asymmetry": 0.22, "isotope": "87Sr", "quadrupole_coupling_size_MHz": 6.72, "highest_NQR_line_MHz": 1.12}, "Pt1": {"Vzz_1e21_V_per_m2": null}, "Pt2": {"Vzz_1e21_V_per_m2": null}, "Pt3": {"Vzz_1e21_V_per_m2": null}, "Sn1": {"Vzz_1e21_V_per_m2": -13.8, "asymmetry": 0.0}, "Sn2": {"Vzz_1e21_V_per_m2": -1.81, "asymmetry": 0.17}, "As": {"Vzz_1e21_V_per_m2": -8.63, "asymmetry": 0.0, "Vzz_axis": "along c", "isotope": "75As", "quadrupole_coupling_size_MHz": 64.9, "highest_NQR_line_MHz": 32.5}}}, "structure": {"cell": {"a": 4.674, "c": 10.34}, "sites": [["Sr", "2g", 0, 0.5, 0.253], ["Pt", "1a", 0, 0, 0], ["Pt", "1b", 0.5, 0.5, 0], ["Pt", "2g", 0, 0.5, 0.6173], ["Sn", "1c", 0.5, 0.5, 0.5], ["Sn", "2g", 0, 0.5, 0.8747], ["As", "1d", 0, 0, 0.5]], "relaxed_in": "r²SCAN", "starting_structure": "a calculated one from the Alexandria database"}, "ground_state": {"method": "r²SCAN", "program": "dft", "energy_above_hull_meV_per_atom": 82, "magnetic_order": "none"}, "notes_on_the_results": {"notes": ["In 10²¹ V/m², Vzz comes out as +7.04 (asymmetry 0.00) at Pt1, +7.81 (asymmetry 0.00) at Pt2 and −3.34 (asymmetry 0.54) at Pt3. That isn't given as a value, since it's what is left of large parts that cancel, on which our codes have disagreed.", "By Löwdin's projections, As's p orbital along the axis of Vzz holds 1.27 electrons, and the two across it 1.11 each on average. These counts move charge from anions to cations, so they compare only between sites with like neighbours, and to about 0.03 electron. In our tests an imbalance of under 0.2 electron followed the gradient poorly.", "At Sr, Sn1 and Sn2, a coarser mesh of k-points may change the gradient by up to a quarter, or by 0.04 × 10²¹ V/m² where it is small."]}, "run_times": {"this_property": ["r²SCAN single point with electric field gradients (10 atoms, 1,800 k-points): 31 s on 16 vCPUs (AMD EPYC).", "r²SCAN single point with electric field gradients (10 atoms, 784 k-points): 70 s on 4 vCPUs (AMD EPYC).", "r²SCAN single point (10 atoms, 384 k-points): 39 s on 4 vCPUs (AMD EPYC).", "Together these used 16 vCPU-minutes."]}}